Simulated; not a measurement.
{"title": "Selective deposition: a molecule's loss from a full layer of PhNMe₂ [N,N-dimethylaniline] on bare W(110), by H₂O [water]", "notation": "A star marks what is bound to the surface. Where an atom or a bond is called the face's, it may be the layer's.", "scope": "Only a few sorts of loss were searched, and “the by-product” is whatever leaves the layer. The co-reactant has to react within the layer. Any that splits elsewhere on the metal and diffuses in is left out. No other isomer of what leaves was searched.", "series": [{"series": "Selective deposition: a molecule's loss from a layer of PhNMe₂ [N,N-dimethylaniline] on each surface, by H₂O [water]", "what_changes": "the surface"}, {"series": "Selective deposition: a molecule's loss from a layer of each inhibitor on bare W(110), by H₂O [water]", "what_changes": "the inhibitor"}, {"series": "Selective deposition: a molecule's loss from a layer of PhNMe₂ [N,N-dimethylaniline] on bare W(110), by each co-reactant", "what_changes": "the co-reactant"}], "method": {"slab": "The slab was cut from the bulk crystal, with 4 atomic layers. The lowest 2 are held at the bulk's places. Its pattern was then repeated in a wider cell. It carries a layer of C₈H₁₀N from PhNMe₂, held by C–W and N–W bonds (PhNMe₂ → C₈H₁₀N* + ½ H₂), with 3 in the cell, or 2.0 per nm². Learned potentials proposed that packing, and it's full by our own criterion. For each sort of loss up to three molecules were tried, from the half that the potential finds better held (or the nearest pairs, for a disulfide), and the easiest is given. A weaker one may go sooner, and the last ones later. For this record DFT relaxed all but the 42 held atoms of the slab's 141 (W₈₄C₂₄H₃₀N₃), in a periodic cell of 12.94 by 12.94 Å at 118° (1.48 nm²) that is 27.5 Å high.", "dft": "Plane-wave PAW DFT, with a cutoff of 540 eV (around which the plane waves fade out), a 2×2 mesh of k-points shifted from Γ by 0.5 and 0.5 of a step, Gaussian smearing of 0.2 eV and a dipole correction. Each gas is one molecule in a box, at the same cutoff. Structures were converged on r²SCAN+rVV10's own forces, to 0.03 eV/Å unless a doubt says otherwise, by our optimiser, in which a learned potential only chooses the next point. Each energy is then a single point with a search for lower electronic states, magnetic ones included. The values in optB88-vdW, rev-vdW-DF2 and RPBE are such single points on r²SCAN+rVV10's structures, and not those methods' own minima or saddles. RPBE has no dispersion term, so can put a state that dispersion binds, as it does a large adsorbed molecule, far too high.", "search_for_poses": "The bound state is the lowest unreacted one that the searches for reactions met, so only places near the reacting sites were tried.", "search_for_reactions": "The sorts of reaction were chosen by rule, from the molecule's groups and the face's sites. Each was searched with the potential PET-MAD (PET-MAD-S 1.6, learned from r²SCAN without spin), with D3(BJ) added, from many docked starts at a few sites of each kind, by climbing from half-made bonds and by driving them. DFT followed the likeliest paths of the likeliest sorts, going by their tops and by how firmly their products are held. A product is its own path's, and a lower one may lie at another site. A saddle has a negative curvature in DFT, and was followed down on both sides. No barrier was searched for between the gas, the bound state and a path's own start. A lower path, or another reaction altogether, may exist.", "warnings": "The optimiser's points go through the program's interface for dynamics, which can warn of a trajectory's energy whenever the search jumps to an unrelated structure. A real change of electronic state at a given structure shows against its single point, and is then listed as a doubt.", "states": "All of these are r²SCAN+rVV10's, unless a key names another method. An atom's number is its place in the cell, and a bonded neighbour is any atom within about 1.3 times the sum of the covalent radii, which at a saddle can be a mere contact. Energies count from the surface before the step, with any arriving gas far away. An imaginary wavenumber is from DFT's curvature along a direction that the optimiser's model gave, so its size is a lower limit. Where a molecule has no bound empty level, its LUMO is a state of its box. The dipole is the whole cell's, and is positive where its positive end is on top. Lists of vibrations hold the other atoms still, and so can give a smaller imaginary one. Positions are those of the molecule and the atoms that hold it, with the vacuum along +z."}, "known_errors": ["This method's transition states missed our check against measurements: r²SCAN+rVV10 put 18 of 19, mostly of small molecules on silicon and metals, lower against the gas than experiments do, and was off by 0.38 eV on average (76% of their mean size, or 3.7 decades in a rate at 250 °C), and rev-vdW-DF2 by 0.30 eV (59%). A second check judged r²SCAN+rVV10's mean errors by pass marks that we fixed beforehand. Its measurements are mostly of small molecules, and its desorptions mostly of weakly bound ones, near 200 K. The 55 free-energy barriers to desorption from metals were 22% off, mostly too high, which passes, but is no better than guessing one value for all (rev-vdW-DF2 was 30% off, mostly too low, and misses). Without Au and Ag r²SCAN+rVV10's error is 32%, which would miss. The 31 on bare oxides and graphite were 18% off, which passes (rev-vdW-DF2 was 29% off, and misses). The 20 prefactors of desorption were 1.5 decades off, mostly too high, which only just passes, but is no better than guessing one value for all. The 16 free-energy barriers to a first reaction on metals were 26% off, mostly too low, which misses (rev-vdW-DF2 was 26% off, mostly too low, and misses). The 14 free-energy barriers to a layer's decomposition on metals were 51% off, mostly too high, which misses, and is no better than guessing one value for all (rev-vdW-DF2 was 50% off, and misses). The worst was four times too high, in a perfect layer that left its fragments no free site, and 3 more layers gave no value. The 10 chances that a precursor reacts at a collision were 4.2 decades off, too high in 8, which misses, and is no better than guessing one value for all (rev-vdW-DF2 was 4.0 decades off, too high in 8, and misses). About half of those references are our estimates from the dose that saturates a face, whereas the calculation is for its best site. The 12 chances that H₂ or CH₄ reacts at a collision with a metal were 1.6 decades off, too high in 12, which passes (rev-vdW-DF2 was 1.0 decades off, too high in 10, and passes). The 43 full layers' densities were 27% off, which misses. On metals the outcome was right for 42 of 43 molecules that react on heating, and 18 of 27 that leave whole, which misses. Another 5 of its slowest cases hadn't ended. No rate was checked for a precursor of Mo, Ru or Hf, on a native oxide, or for any precursor on a layer.", "Outside the rates, energies are electronic ones, extrapolated to no smearing, with no zero-point, thermal or entropy terms and no spin–orbit coupling. They hold for this slab and coverage, and the slab's size wasn't varied for this case.", "The layer is one small, perfect patch, and its neighbours' rearranging adds noise to every energy. A molecule beside a gap, a step or an earlier loss may go much sooner. One that has made further bonds to the face or to its neighbours, which this layer leaves out, may go much later.", "These are calculated steps on ideal slabs, and no forecast of whether or where a film grows, even where the methods agree. A rule that we built on such steps called 22 of 50 published cases of selective deposition rightly (44%), where always saying “no selectivity” gets 25."], "doubts": ["Some of these results are doubtful; see the notes after them."], "binding": {"value": {"quantity": "adsorption energy, which is negative where it binds. With its sign turned it's the barrier to desorption, if none lies in the way of adsorption", "eV": {"r²SCAN+rVV10": -0.26, "optB88-vdW": -0.29, "rev-vdW-DF2": -0.23, "RPBE": 0.02}, "agreement": "The slab's 3 methods with dispersion agree on the sign, and span 0.06 eV, or 23% of r²SCAN+rVV10's value."}, "held_by": "no bond or hydrogen bond, going by distances", "shortest_distances_Å": {"its H to the face's H": 2.11}, "states": {"the surface alone": {"bonded_neighbours_Å": {"H137": "C127 1.09", "H138": "C128 1.07"}, "bader_charges_e": {"H137": 0.0, "H138": 0.01}, "work_function_eV": 2.73, "dipole_e_Å": 1.9}, "the free molecule": {"bonded_neighbours_Å": {"O142": "H143 0.96, H144 0.96", "H144": "O142 0.96"}, "bader_charges_e": {"O142": -1.13, "H144": 0.57}, "homo_lumo_gap_eV": {"r²SCAN+rVV10": 7.22}}, "the bound molecule": {"bonded_neighbours_Å": {"H137": "C127 1.08", "H138": "C128 1.08", "O142": "H143 0.96, H144 0.96", "H144": "O142 0.96"}, "bader_charges_e": {"H137": 0.01, "H138": 0.0, "O142": -1.16, "H144": 0.57, "sum over the atoms from the gas": -0.01}, "work_function_eV": 2.78, "dipole_e_Å": 1.85}}, "vibrations": {"method": "r²SCAN+rVV10, harmonic, with imaginary wavenumbers written as negative", "moving_atoms": "H3O", "zero_point_energy_less_the_reactants_eV": 0.04, "wavenumbers_per_cm": [3862, 3749, 2576, 1629, 1149, 1101, 292, 179, 168, 91, 53, 43]}, "positions_Å": "C127 10.03 9.84 14.89; C128 9.34 11.12 14.83; H137 9.60 9.09 15.53; H138 8.33 11.06 15.21; O142 7.71 9.30 17.32; H143 6.96 9.81 17.65; H144 8.34 9.96 17.02"}, "reactions": [{"sort": "the group's replacement by the co-reactant", "equation": "C₈H₁₀N* + H₂O → PhNMe₂ + OH*", "reacting_bonds": {"where_the_path's_search_began": "at a W atom bonded to one C and ten W, for the second molecule that was tried", "bonds_to_form": ["H143–C85"], "bonds_to_break": ["O142–H143"], "pairs_that_the_search_drew_together": ["O142–W77"], "bonds_free_to_break_or_stay": ["C85–W77", "C85–W81", "C85–W82", "N86–W81", "C88–W76", "C88–W81", "C89–W80", "C90–W75", "C90–W80", "C91–W75", "C92–W72", "C92–W75", "C92–W76", "C93–W76"]}, "outcome": "One saddle was found on the path.", "doubts": ["Some of these results are doubtful; see the notes after them."], "values": [{"quantity": "barrier, from the bound molecule to the highest saddle", "eV": {"r²SCAN+rVV10": 1.33, "optB88-vdW": 1.37, "rev-vdW-DF2": 1.36, "RPBE": 1.83}, "agreement": "The slab's 3 methods with dispersion span 0.04 eV, or 3% of r²SCAN+rVV10's value."}, {"quantity": "energy of the highest saddle, from the reactants apart", "eV": {"r²SCAN+rVV10": 1.07, "optB88-vdW": 1.08, "rev-vdW-DF2": 1.13, "RPBE": 1.85}, "agreement": "The slab's 3 methods with dispersion agree on the sign, and span 0.06 eV, or 6% of r²SCAN+rVV10's value. RPBE, without dispersion, has the same sign as r²SCAN+rVV10."}, {"quantity": "reaction energy with all the products on the surface, from the reactants apart", "eV": {"r²SCAN+rVV10": -0.26, "optB88-vdW": -0.3, "rev-vdW-DF2": -0.13, "RPBE": 0.47}, "agreement": "The slab's 3 methods with dispersion agree on the sign, and span 0.17 eV, or 65% of r²SCAN+rVV10's value. RPBE, without dispersion, has the opposite sign to r²SCAN+rVV10."}, {"quantity": "reaction energy with the by-product in the gas, from the reactants apart", "eV": {"r²SCAN+rVV10": 1.77, "optB88-vdW": 1.06, "rev-vdW-DF2": 1.44, "RPBE": -0.85}, "agreement": "The slab's 3 methods with dispersion agree on the sign, and span 0.71 eV, or 40% of r²SCAN+rVV10's value. RPBE, without dispersion, has the opposite sign to r²SCAN+rVV10."}, {"quantity": "desorption energy of the by-product, which includes the surface's relaxation afterwards, with no barrier searched for", "eV": {"r²SCAN+rVV10": 2.03, "optB88-vdW": 1.36, "rev-vdW-DF2": 1.57, "RPBE": -1.33}, "agreement": "The slab's 3 methods with dispersion agree on the sign, and span 0.67 eV, or 33% of r²SCAN+rVV10's value. RPBE, without dispersion, has the opposite sign to r²SCAN+rVV10."}], "states": [{"state": "the path's start", "is": "a minimum", "energy_eV": 0.21, "lengths_Å": {"H143–C85": 2.29, "O142–H143": 0.99, "O142–W77": 3.42, "C85–W77": 2.33, "C85–W81": 2.79, "C85–W82": 2.46, "N86–W81": 2.24, "C88–W76": 2.44, "C88–W81": 2.54, "C89–W80": 2.27, "C90–W75": 2.49, "C90–W80": 2.49, "C91–W75": 2.15, "C92–W72": 2.65, "C92–W75": 2.63, "C92–W76": 2.35, "C93–W76": 2.21}, "other_bonds_since_the_reactants": "W78–O142 formed"}, {"state": "the saddle", "is": "a saddle", "energy_eV": 1.07, "lengths_Å": {"H143–C85": 1.37, "O142–H143": 1.33, "O142–W77": 3.11, "C85–W77": 2.69, "C85–W81": 3.07, "C85–W82": 2.79, "N86–W81": 2.27, "C88–W76": 2.46, "C88–W81": 2.54, "C89–W80": 2.28, "C90–W75": 2.46, "C90–W80": 2.47, "C91–W75": 2.15, "C92–W72": 2.63, "C92–W75": 2.66, "C92–W76": 2.35, "C93–W76": 2.22}, "angles_deg": {"O142–H143–C85": 139, "W77–C85–H143": 55, "W81–C85–H143": 117, "W82–C85–H143": 80}, "imaginary_wavenumber_per_cm": 1369, "bonded_neighbours_Å": {"W72": "C92 2.63, 10 W at 2.65 to 3.13", "W75": "C91 2.15, C90 2.46, C92 2.66, 10 W at 2.69 to 3.21", "W76": "C93 2.22, C92 2.35, C88 2.46, 10 W at 2.65 to 3.18", "W77": "10 W at 2.65 to 3.22, C85 2.69", "W80": "C89 2.28, C90 2.47, 10 W at 2.70 to 3.24", "W81": "N86 2.27, C88 2.54, 10 W at 2.70 to 3.20", "W82": "10 W at 2.63 to 3.20", "C85": "H95 1.11, H94 1.12, H143 1.37, N86 1.49, W77 2.69", "N86": "C88 1.45, C87 1.48, C85 1.49, W81 2.27", "C88": "C93 1.43, C89 1.47, N86 1.45, W76 2.46, W81 2.54", "C89": "H99 1.08, C90 1.46, C88 1.47, W80 2.28", "C90": "H100 1.09, C89 1.46, C91 1.46, W75 2.46, W80 2.47", "C91": "H101 1.09, C90 1.46, C92 1.49, W75 2.15", "C92": "H102 1.11, C93 1.46, C91 1.49, W76 2.35, W72 2.63, W75 2.66", "C93": "H103 1.08, C88 1.43, C92 1.46, W76 2.22", "O142": "H144 0.97, W78 2.15", "H143": "C85 1.37"}, "bader_charges_e": {"W72": 0.11, "W75": 0.4, "W76": 0.32, "W77": 0.1, "W80": 0.31, "W81": 0.29, "W82": 0.04, "C85": -0.02, "N86": -1.1, "C88": 0.13, "C89": -0.21, "C90": -0.24, "C91": -0.23, "C92": -0.28, "C93": -0.19, "O142": -1.2, "H143": 0.36}, "work_function_eV": 2.77, "dipole_e_Å": 1.87, "other_bonds_since_the_reactants": "W78–O142 formed"}, {"state": "the path's end", "is": "a minimum", "energy_eV": -0.26, "lengths_Å": {"H143–C85": 1.09, "O142–H143": 2.49, "O142–W77": 3.15, "C85–W77": 3.37, "C85–W81": 3.34, "C85–W82": 3.51, "N86–W81": 2.36, "C88–W76": 2.53, "C88–W81": 2.6, "C89–W80": 2.26, "C90–W75": 2.44, "C90–W80": 2.51, "C91–W75": 2.14, "C92–W72": 2.62, "C92–W75": 2.59, "C92–W76": 2.36, "C93–W76": 2.22}, "bonded_neighbours_Å": {"W72": "C92 2.62, 10 W at 2.64 to 3.13", "W75": "C91 2.14, C90 2.44, C92 2.59, 10 W at 2.69 to 3.20", "W76": "C93 2.22, C92 2.36, C88 2.53, 10 W at 2.68 to 3.18", "W77": "10 W at 2.62 to 3.17", "W80": "C89 2.26, C90 2.51, 10 W at 2.71 to 3.23", "W81": "N86 2.36, C88 2.60, 10 W at 2.66 to 3.24", "W82": "10 W at 2.60 to 3.18", "C85": "H143 1.09, H94 1.09, H95 1.10, N86 1.46", "N86": "C88 1.45, C85 1.46, C87 1.47, W81 2.36", "C88": "C93 1.43, C89 1.46, N86 1.45, W76 2.53, W81 2.60", "C89": "H99 1.08, C90 1.45, C88 1.46, W80 2.26", "C90": "H100 1.08, C89 1.45, C91 1.46, W75 2.44, W80 2.51", "C91": "H101 1.09, C90 1.46, C92 1.48, W75 2.14", "C92": "H102 1.11, C93 1.46, C91 1.48, W76 2.36, W75 2.59, W72 2.62", "C93": "H103 1.08, C88 1.43, C92 1.46, W76 2.22", "O142": "H144 0.96, W78 1.99", "H143": "C85 1.09"}, "bader_charges_e": {"W72": 0.12, "W75": 0.4, "W76": 0.32, "W77": 0.0, "W80": 0.33, "W81": 0.23, "W82": -0.04, "C85": 0.37, "N86": -1.12, "C88": 0.13, "C89": -0.2, "C90": -0.23, "C91": -0.23, "C92": -0.29, "C93": -0.2, "O142": -1.19, "H143": 0.01}, "work_function_eV": 2.76, "dipole_e_Å": 1.88, "other_bonds_since_the_reactants": "W78–O142 formed"}, {"state": "the surface after the step", "is": "a minimum", "lengths_Å": {"O142–W77": 2.14}, "bonded_neighbours_Å": {"W72": "10 W at 2.65 to 3.13", "W75": "10 W at 2.66 to 3.19", "W76": "10 W at 2.68 to 3.17", "W77": "O142 2.14, 10 W at 2.68 to 3.19", "W80": "10 W at 2.65 to 3.18", "W81": "10 W at 2.67 to 3.17", "W82": "10 W at 2.58 to 3.17", "O142": "H144 0.97, W77 2.14, W78 2.19"}, "bader_charges_e": {"W72": -0.03, "W75": -0.06, "W76": -0.1, "W77": 0.24, "W80": -0.04, "W81": -0.09, "W82": -0.06, "O142": -1.23}, "work_function_eV": 3.16, "dipole_e_Å": 1.54, "other_bonds_since_the_reactants": "W78–O142 formed"}, {"state": "the leaving gas", "is": "a molecule of C₈H₁₁N", "lengths_Å": {"H143–C85": 1.09}, "bonded_neighbours_Å": {"C85": "H94 1.09, H143 1.09, H95 1.10, N86 1.45", "N86": "C88 1.38, C85 1.45, C87 1.45", "C88": "N86 1.38, C89 1.41, C93 1.41", "C89": "H99 1.08, C90 1.39, C88 1.41", "C90": "H100 1.08, C89 1.39, C91 1.39", "C91": "H101 1.08, C90 1.39, C92 1.39", "C92": "H102 1.08, C93 1.39, C91 1.39", "C93": "H103 1.08, C92 1.39, C88 1.41", "H143": "C85 1.09"}, "bader_charges_e": {"C85": 0.42, "N86": -1.19, "C88": 0.42, "C89": -0.03, "C90": -0.01, "C91": -0.02, "C92": -0.01, "C93": -0.03, "H143": 0.01}, "homo_lumo_gap_eV": {"r²SCAN+rVV10": 4.02}}], "vibrations_at_its_top": {"method": "r²SCAN+rVV10, harmonic, with imaginary wavenumbers written as negative", "moving_atoms": "C8H13N2O", "zero_point_energy_less_the_reactants_eV": 0.01, "wavenumbers_per_cm": [3681, 3191, 3158, 3124, 3117, 3112, 3075, 3075, 2990, 2874, 2862, 2720, 1607, 1502, 1473, 1449, 1423, 1414, 1375, 1366, 1359, 1304, 1288, 1280, 1270, 1255, 1176, 1154, 1139, 1106, 1081, 1073, 1033, 1010, 1005, 975, 960, 935, 921, 906, 887, 844, 804, 782, 766, 714, 695, 683, 663, 612, 607, 577, 558, 549, 499, 476, 475, 435, 404, 355, 344, 308, 277, 266, 241, 232, 185, 168, 154, 132, 125, -1372]}, "positions_Å": {"the saddle": "W72 7.73 0.53 12.61; W75 10.38 -1.11 12.76; W76 10.18 1.69 12.67; W77 10.05 4.34 12.63; W78 9.91 7.06 12.70; W80 12.87 -0.01 12.73; W81 12.73 2.76 12.67; W82 12.56 5.47 12.58; C85 11.45 4.43 14.92; N86 12.22 3.15 14.85; C87 13.21 3.18 15.95; C88 11.50 1.91 14.73; C89 12.34 0.71 14.83; C90 11.65 -0.58 14.81; C91 10.19 -0.70 14.87; C92 9.45 0.56 14.60; C93 10.08 1.85 14.89; H94 12.26 5.20 14.85; H95 11.10 4.53 15.97; H96 13.95 2.41 15.80; H97 12.71 3.05 16.91; H98 13.71 4.14 15.92; H99 13.13 0.76 15.57; H100 12.18 -1.37 15.31; H101 9.77 -1.40 15.59; H102 8.38 0.53 14.88; H103 9.51 2.67 15.30; O142 10.13 6.58 14.78; H143 10.47 5.31 14.56; H144 10.99 7.00 14.92", "the surface after the step": "W72 7.75 0.56 12.62; W75 10.42 -1.07 12.63; W76 10.25 1.66 12.66; W77 10.02 4.34 12.71; W78 9.90 7.06 12.69; W80 12.93 -0.02 12.61; W81 12.75 2.73 12.63; W82 12.62 5.43 12.57; O142 10.14 5.68 14.37; H144 11.04 5.74 14.73"}, "notes_on_the_results": {"doubts": ["The path's start lies 0.47 eV above the adsorbed complex. No path up to it was converged, so a higher saddle may lie there.", "Another proposed path, which might be lower, came to nothing in DFT. It reacted in another way first."]}}], "rates": {"about": "Rates are by transition-state theory, from each named method's energies on r²SCAN+rVV10's structures, with a value for each temperature. The spread is the range of the methods' logarithms. rev-vdW-DF2 and optB88-vdW are close kin, so their agreement shows little. Gases are ideal, with their translation, rigid rotation, symmetry number and spin. Calculated vibrations are r²SCAN+rVV10's harmonic ones, of the whole molecule and of the surface's light atoms that it engages. A small imaginary one counts as real, and any under 50 cm⁻¹ is raised to that. Every site is taken to cover 0.2 nm², to match the calculated one, to ignore its neighbours and to trap each molecule that strikes it while it's empty. Desorption follows from that by detailed balance. “At once” marks a constant over kT/h, about 10¹³ s⁻¹, where this theory fails and no spread is given. A reaction's rate is how fast an unreacted site is converted for good, if that were its only reaction. A layer's group that leaves as a molecule counts as lost only once it's in the gas. The rate includes the wait for a molecule, so it can't exceed the collisions, and methods that all reach that limit may still differ on the barrier. Tunnelling, other conformers and a weakly bound molecule's free gliding are left out, so the spread isn't the whole error. These are single steps on an ideal face, and not rates of growth.", "celsius": [150, 250, 350, 450], "gas_pressure_Pa": 10, "log10_collisions_with_a_site_per_second": [4.8, 4.7, 4.7, 4.7], "the_whole_molecule": {"vibrations": "calculated", "entropy_of_adsorption_J_per_mol_K_at_250_C_and_1_bar": -100, "desorption": {"log10_prefactor_per_second_at_250_C": 13.8, "arrhenius_activation_energy_eV_at_250_C": {"r²SCAN+rVV10": 0.15, "rev-vdW-DF2": 0.13, "optB88-vdW": 0.19}, "log10_rate_constant_per_second": {"r²SCAN+rVV10": [11.9, 12.3, 12.5, 12.6], "rev-vdW-DF2": [12.2, 12.5, 12.7, 12.8], "optB88-vdW": [11.5, 12.0, 12.2, 12.4], "spread": [0.7, 0.5, 0.5, 0.4]}}, "log10_share_of_sites_taken_if_it_did_not_react": {"r²SCAN+rVV10": [-7.1, -7.5, -7.8, -8.0], "rev-vdW-DF2": [-7.4, -7.8, -8.0, -8.1], "optB88-vdW": [-6.7, -7.2, -7.5, -7.7], "spread": [0.7, 0.6, 0.5, 0.4]}}, "reactions": [{"equation": "C₈H₁₀N* + H₂O → PhNMe₂ + OH*", "vibrations": "calculated", "over_its_transition_state_from_the_bound_molecule": {"log10_prefactor_per_second_at_250_C": 9.9, "arrhenius_activation_energy_eV_at_250_C": {"r²SCAN+rVV10": 1.24, "rev-vdW-DF2": 1.27, "optB88-vdW": 1.28}, "log10_rate_constant_per_second": {"r²SCAN+rVV10": [-4.8, -2.0, -0.1, 1.3], "rev-vdW-DF2": [-5.2, -2.3, -0.3, 1.1], "optB88-vdW": [-5.3, -2.4, -0.4, 1.0], "spread": [0.5, 0.4, 0.3, 0.3]}}, "log10_reverse_rate_constant_per_second": {"r²SCAN+rVV10": [-0.6, 2.0, 3.8, 5.1], "rev-vdW-DF2": [0.3, 2.8, 4.4, 5.7], "optB88-vdW": [-1.1, 1.6, 3.5, 4.8], "spread": [1.4, 1.2, 0.9, 0.9]}, "desorption_of_its_by_product": {"log10_prefactor_per_second_at_250_C": 20.9, "arrhenius_activation_energy_eV_at_250_C": {"r²SCAN+rVV10": 2.02, "rev-vdW-DF2": 1.55, "optB88-vdW": 1.34}, "log10_rate_constant_per_second": {"r²SCAN+rVV10": [-3.2, 1.4, 4.5, 6.7], "rev-vdW-DF2": [2.3, 5.9, 8.3, 10.0], "optB88-vdW": [4.8, 7.9, 10.0, 11.4], "spread": [8.0, 6.5, 5.5, 4.7]}}, "log10_chance_that_a_colliding_molecule_reacts_before_it_leaves": {"r²SCAN+rVV10": [-19.3, -14.9, -12.7, -11.3], "rev-vdW-DF2": [-17.4, -14.8, -13.0, -11.7], "optB88-vdW": [-16.8, -14.3, -12.6, -11.4], "spread": [2.5, 0.6, 0.4, 0.4]}, "log10_rate_per_site_per_second": {"r²SCAN+rVV10": [-14.5, -10.2, -8.0, -6.7], "rev-vdW-DF2": [-12.6, -10.1, -8.3, -7.1], "optB88-vdW": [-12.0, -9.6, -7.9, -6.7], "spread": [2.5, 0.6, 0.4, 0.4]}}]}, "notes_on_the_results": {"doubts": ["The layer is crowded, in that its weakest molecule gains 0.9 eV less than a lone one in r²SCAN+rVV10. Any one molecule's loss can relieve that, so a fast loss may only thin the layer."]}, "run_times": ["r²SCAN+rVV10 relaxation, with the learned potential PET-MAD choosing the steps, 7 runs (124 to 144 atoms): 313 to 1,368 s each on 16 vCPUs (AMD EPYC, Intel Xeon).", "r²SCAN+rVV10 single point, with a search for lower electronic states, 10 runs (124 to 144 atoms): 823 to 3,783 s each on 16 vCPUs (AMD EPYC, Intel Xeon).", "r²SCAN+rVV10 relaxation of a molecule in the DFT code, with the learned potential PET-MAD choosing the steps, 2 runs (3 to 20 atoms): 14 to 58 s each on 8 vCPUs (AMD EPYC).", "r²SCAN+rVV10 single point of a molecule in the DFT code, with a search for lower electronic states, 2 runs (3 to 20 atoms): 15 to 46 s each on 8 vCPUs (AMD EPYC).", "search for the step's paths with the learned potential PET-MAD and D3(BJ) (144 atoms): 4,575 s on 32 vCPUs (AMD EPYC).", "r²SCAN+rVV10 search for saddles and their ends in the DFT code, with the learned potential PET-MAD choosing the steps (144 atoms): 8,962 s on 16 vCPUs (Intel Xeon).", "anneals by molecular dynamics, and relaxations with a learned potential, and not DFT (124 atoms): 49 s on one shared H100.", "rev-vdW-DF2 single point of a molecule in the DFT code, with a search for lower electronic states, 2 runs (3 to 20 atoms): 9 to 29 s each on 8 vCPUs (AMD EPYC).", "optB88-vdW single point of a molecule in the DFT code, with a search for lower electronic states, 2 runs (3 to 20 atoms): 16 to 30 s each on 8 vCPUs (AMD EPYC).", "RPBE single point of a molecule in the DFT code, with a search for lower electronic states, 2 runs (3 to 20 atoms): 6 to 49 s each on 8 vCPUs (AMD EPYC, Intel Xeon).", "rev-vdW-DF2 single point, with a search for lower electronic states (141 atoms): 472 s on 16 vCPUs (AMD EPYC).", "optB88-vdW single point, with a search for lower electronic states (141 atoms): 450 s on 16 vCPUs (AMD EPYC).", "RPBE single point, with a search for lower electronic states (141 atoms): 522 s on 16 vCPUs (AMD EPYC).", "rev-vdW-DF2 single points on 4 structures in the DFT code, with a search for lower electronic states (144 atoms): 2,501 s on 16 vCPUs (AMD EPYC).", "optB88-vdW single points on 4 structures in the DFT code, with a search for lower electronic states (144 atoms): 2,013 s on 16 vCPUs (AMD EPYC).", "RPBE single points on 4 structures in the DFT code, with a search for lower electronic states (144 atoms): 4,606 s on 16 vCPUs (Intel Xeon).", "r²SCAN+rVV10 force constants by finite differences in the DFT code, 13 runs (124 to 144 atoms): 554 to 14,145 s each on 16 vCPUs (AMD EPYC, Intel Xeon).", "r²SCAN+rVV10 force constants by finite differences in the DFT code, 2 runs (3 to 20 atoms): 57 to 1,951 s each on 8 vCPUs (AMD EPYC, Intel Xeon)."]}